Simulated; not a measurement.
{"formula": "LaAu2Ge2", "space_group": "I4/mmm", "property": "relaxed structure and ground state", "method": {"name": "r²SCAN", "program": "dft", "spin_orbit_shift_from": {"band gap": "r²SCAN+SOC", "formation energy": "r²SCAN+SOC"}, "in_general": "The crystal is relaxed with density functional theory in a plane-wave PAW code, using r²SCAN, a meta-GGA functional, with spin. DFT starts from a learned potential's guess (PET-MAD or PET-OMat) where that lies near the starting structure, and from the starting structure too where the guess goes far. A few collinear magnetic orders are tried wherever a moment survives, and the relaxation keeps the starting symmetry unless such an order lowers it. All this is at 0 K, for perfectly ordered crystals, without zero-point energy, spin–orbit coupling, a Hubbard U or long-range dispersion forces."}, "values": {"volume_Å3_per_atom": 20.96, "density_g_per_cm3": 10.75, "formation_energy_eV_per_atom": -0.644, "cohesive_energy_eV_per_atom": 4.35, "band_gap_eV": 0.0, "formation_energy_with_spin_orbit_eV_per_atom": -0.655, "band_gap_with_spin_orbit_eV": 0.0, "magnetic_order": "none"}, "structure": {"cell": {"a": 4.469, "c": 10.49}, "sites": [["La", "2a", 0, 0, 0], ["Au", "4d", 0, 0.5, 0.25], ["Ge", "4e", 0, 0, 0.3825]], "relaxed_in": "r²SCAN", "starting_structure": "a calculated one from the Alexandria database", "before_relaxation": {"space_group": "I4/mmm", "cell": {"a": 4.516, "c": 10.514}, "sites": [["La", "2a", 0, 0, 0], ["Au", "4d", 0, 0.5, 0.25], ["Ge", "4e", 0, 0, 0.3815]]}}, "notes_on_the_results": {"notes": ["Relaxed LaAu₂Ge₂: space group I4/mmm, 5 atoms in the primitive cell, 20.96 Å³ per atom, 10.75 g/cm³", "Neighbours: La has 8 Ge at 3.39 Å and 8 Au at 3.45 Å [2 more Ge at 4.01 Å]. Au has 4 Ge at 2.63 Å, 4 Au at 3.16 Å and 4 La at 3.45 Å. Ge has 1 Ge at 2.47 Å, 4 Au at 2.63 Å and 4 La at 3.39 Å [1 more La at 4.01 Å].", "Formation energy: −0.644 eV per atom, from double hcp La (space group P6_3/mmc), fcc Au (space group Fm-3m) and Ge (space group Fd-3m).", "Magnetism: no moments. No lower state came from starting with parallel spins.", "Band gap (r²SCAN): none, so it is a metal. The density of states at the Fermi level, averaged over about 0.1 eV, is 0.27 per eV per atom.", "In r²SCAN it is a metal with spin–orbit coupling and without it. The coupling raises the density of states at the Fermi level by 0.01 per eV per atom, to 0.28.", "In r²SCAN the coupling lowers the formation energy by 0.011 eV per atom, to −0.655."]}, "run_times": {"this_calculation": ["The learned potential PET-MAD, first guess at the structure, which DFT may not use (5 atoms): 12 s on 4 vCPUs (Intel Xeon).", "r²SCAN single point, 5 runs (5 atoms): from 5 s (75 k-points, spin-polarised) to 8 s (864 k-points) on 4 vCPUs (AMD EPYC), summing to 31 s.", "r²SCAN relaxation (5 atoms, 400 k-points, 5 steps): 10 s on 4 vCPUs (AMD EPYC).", "r²SCAN single point with band energies (5 atoms, 512 k-points, bands at 199 k-points): 11 s on 4 vCPUs (AMD EPYC).", "r²SCAN single point with density of states (5 atoms, 243 k-points, 1,944-point k-mesh for the density of states): 15 s on 4 vCPUs (AMD EPYC).", "r²SCAN+SOC single point with density of states (5 atoms, 243 k-points, 1,944-point k-mesh for the density of states): 28 s on 16 vCPUs (AMD EPYC).", "Together these used 13 vCPU-minutes."]}}